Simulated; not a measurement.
{"formula": "LaNi4Zn", "space_group": "F-43m", "property": "Bader charges", "method": {"name": "r²SCAN, with Bader's analysis of the density", "program": "our DFT code", "known_error": "In our tests on over 100 crystals, our DFT code's and VASP's mean charges of an element differed by 0.01 e in the median, and by about 0.3 e at most, in perchlorates, where our DFT code's match a calculation with all the electrons."}, "notes": ["A Bader charge is not an oxidation state: in a salt it's usually smaller, and in an alloy it also counts how the atoms share the space.", "Our own script averages the atoms' charges, and gives any maximum of the density on a bond between two like atoms of a non-metal or metalloid to those atoms.", "Electrons between the atoms, as in an electride, count as an atom's unless the density has a maximum there."], "caution": "The crystal's structure or ground state is in some doubt; see the notes after the results.", "structure": {"cell": {"a": 7}, "sites": [["La", "4a", 0, 0, 0], ["Ni", "16e", 0.623, 0.623, 0.623], ["Zn", "4c", 0.25, 0.25, 0.25]], "relaxed_in": "r²SCAN", "starting_structure": "a calculated one from the Alexandria database"}, "values": {"mean_charges_e": {"La": 1.27, "Ni": -0.35, "Zn": 0.12}, "mean_basin_volumes_Å3": {"La": 18.3, "Ni": 13.3, "Zn": 14.4}}, "ground_state": {"method": "r²SCAN", "program": "our DFT code", "energy_above_hull_meV_per_atom": 71, "magnetic_order": "ferromagnetic", "kind_of_order_is_decided_in_this_method": false}, "notes_on_the_results": {"notes": ["The remaining notes are on the crystal's structure and ground state.", "The crystal lies 71 meV per atom above another structure of this formula, one built by analogy with a form of LaNi₄Al, in space group Cmmm.", "The magnetic order is undecided, since the lowest states are too close to rank with confidence. DFT often gives a metal weak moments that the real one lacks, so this one's may not be real."]}, "run_times": {"this_property": ["Our DFT code, r²SCAN single point with Bader charges (6 atoms, 1,024 k-points, spin-polarised): 32 s on 4 vCPUs (AMD EPYC)."]}}